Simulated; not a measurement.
{"formula": "Ba2ErSbO6", "space_group": "Fm-3m", "property": "lattice thermal conductivity", "of": {"temperature_K": 600}, "method": {"name": "the phonons' Boltzmann equation with three-phonon, four-phonon and isotope scattering, and wave-like tunnelling between branches, on forces from r²SCAN", "program": "Our DFT code, phono3py 4.13 and FourPhonon 1.3, with our own scripts for the force constants", "known_error": "In our test of r²SCAN near 300 K on 7 crystals with such strongly damped phonons, it was typically a factor of 1.4 from the measured value, and mostly too low."}, "notes": ["The conductivity is a mean over directions, for the perfect lattice as it is at 0 K, whether or not that survives to this temperature.", "The force constants were fitted to the forces in 52 randomly displaced supercells, with Born charges found by perturbation theory in our DFT code with r²SCAN.", "The strongest bonds set the cubic forces' share, which says little of a loosely held atom.", "The carriers' medians are weighted by the heat that each mode carries, and that of the free path needn't be the product of the other two. These medians follow whichever modes still carry the heat, so more scattering can raise them.", "Branches are counted from the lowest at each wavevector.", "The phonons' mesh has 729 wavevectors, and a listed mode's share of the heat is that of all its equivalent wavevectors together. The modes nearest Γ also stand for the longer waves that the mesh misses, so their shares, and those of the lowest frequencies, depend on the mesh. The four-phonon rates are sampled at random, so the lifetime and share of a mode that is scattered mostly that way can be far off.", "Tunnelling between branches is in the conductivity, and is left out of the shares of the heat and of the medians.", "The 4f levels of Er, which scatter phonons and hold heat in a real crystal, are left out.", "Wavevectors q are in the reciprocal axes of the conventional cell.", "Our tests of these vibrations against measurement had no crystal with a partly filled 4f shell in the core.", "The values leave out spin–orbit coupling.", "The remaining notes are on the crystal's structure and ground state.", "Er is calculated as trivalent, with its 4f electrons held in the core, so their moment and levels are left out. Its PAW file is pslibrary's, regenerated with an added f projector that was set by agreement with VASP.", "The gap in r²SCAN is usually too narrow, but the 4f levels that are left out, above all Pr's and Tb's, can really lie inside a wide gap, and make the real one narrower still.", "The ground state's values with spin–orbit coupling are our DFT code's without it, plus the changes that VASP finds in r²SCAN, since our DFT code can't add it with our PAW files that hold 4f electrons in the core."], "caution": "Some of these results are doubtful; see the notes after them.", "values": {"conductivity_W_per_m_K": 2.5, "isotopically_pure_conductivity_W_per_m_K": 2.5, "conductivity_in_100_nm_grains_W_per_m_K": 2.2, "frequency_below_which_heat_is_carried_in_100_nm_grains_cm-1": {"50%": 103, "90%": 238}, "percent_of_heat_by_the_lowest_three_branches_in_100_nm_grains": 44, "lattice_thermal_diffusivity_mm2_per_s": 0.96, "isochoric_heat_capacity_MJ_per_m3_K": 2.65, "heat_carriers": {"median_free_path_nm": 4.3, "median_speed_km_per_s": 2.8, "median_lifetime_ps": 2.1, "percent_of_heat_capacity_that_carries_half_the_heat": 2.5}, "frequency_below_which_heat_is_carried_cm-1": {"50%": 81, "90%": 212}, "percent_of_heat_by_frequency_cm-1": {"0 to 50": 30, "50 to 100": 25, "100 to 150": 26, "150 to 200": 8, "200 to 250": 3, "250 to 300": 3, "300 to 350": 1, "over 350": 5}, "percent_of_heat_by_branch": {"1": 16, "2": 16, "3": 19, "4": 3, "5": 1, "6": 2, "7 to 30": 43}, "modes_that_carry_the_most_heat": [{"branch": 3, "at": "q = (1/9, 1/9, 1/9)", "equivalent_wavevectors": 8, "frequency_cm-1": 44, "speed_km_per_s": 5.6, "lifetime_ps": 13, "percent_of_heat": 10.4}, {"branch": 3, "at": "q = (2/9, 0, 0)", "equivalent_wavevectors": 6, "frequency_cm-1": 53, "speed_km_per_s": 5.6, "lifetime_ps": 9.4, "percent_of_heat": 5.4}, {"branch": 2, "at": "q = (1/9, 1/9, 1/9)", "equivalent_wavevectors": 8, "frequency_cm-1": 27, "speed_km_per_s": 3.4, "lifetime_ps": 12, "percent_of_heat": 3.6}, {"branch": 1, "at": "q = (1/9, 1/9, 1/9)", "equivalent_wavevectors": 8, "frequency_cm-1": 27, "speed_km_per_s": 3.4, "lifetime_ps": 12, "percent_of_heat": 3.6}, {"branch": 2, "at": "q = (1/3, 1/9, 1/9)", "equivalent_wavevectors": 24, "frequency_cm-1": 48, "speed_km_per_s": 2.8, "lifetime_ps": 5.8, "percent_of_heat": 2.5}, {"branch": 1, "at": "q = (1/3, 1/9, 1/9)", "equivalent_wavevectors": 24, "frequency_cm-1": 46, "speed_km_per_s": 2.7, "lifetime_ps": 5.1, "percent_of_heat": 2.2}, {"branch": 3, "at": "q = (2/9, 2/9, 0)", "equivalent_wavevectors": 12, "frequency_cm-1": 71, "speed_km_per_s": 4.9, "lifetime_ps": 2.8, "percent_of_heat": 2.1}, {"branch": 2, "at": "q = (2/9, 0, 0)", "equivalent_wavevectors": 6, "frequency_cm-1": 29, "speed_km_per_s": 3.0, "lifetime_ps": 12, "percent_of_heat": 2.0}], "heat_capacity_weighted_anharmonic_linewidth_percent_of_frequency": 4.8, "cubic_forces_at_classical_thermal_displacements_percent_of_harmonic": 20, "four_phonon_percent_of_heat_carrying_phonons_scattering": 27, "tunnelling_percent_of_conductivity": 16}, "structure": {"cell": {"a": 8.393}, "sites": [["Ba", "8c", 0.25, 0.25, 0.25], ["Er", "4a", 0, 0, 0], ["Sb", "4b", 0.5, 0.5, 0.5], ["O", "24e", 0.2626, 0, 0]], "relaxed_in": "r²SCAN", "starting_structure": "a measured one from the Crystallography Open Database"}, "ground_state": {"method": "r²SCAN", "program": "our DFT code", "energy_above_hull_meV_per_atom": 0, "magnetic_order_without_4f_moments": "none"}, "notes_on_the_results": {"notes": ["The conductivity would be 47% higher without four-phonon scattering, and 2% lower in the relaxation-time approximation.", "Our own correction for the longest sound waves, which phono3py's mesh samples poorly, gives 10% of the conductivity.", "The grains' walls are taken to scatter every phonon. The conductivity in grains includes 0.41 W/(m K) of tunnelling, which was calculated again with the walls' scattering added to the modes' widths.", "Tunnelling isn't calculated again for the mean values without four-phonon scattering and with one isotope of each element, but is held at 0.41 W/(m K).", "By the fitted force constants, the lowest optical mode at Γ is 52 cm⁻¹, with 100% of its kinetic energy on O; and the lowest mode of the waves that double the cell, at L, is 82 cm⁻¹, moving the atoms mostly across the wavevector, with 81% of its kinetic energy on Ba and 17% on Er. A mode can be low because its atoms are heavy, so these shares needn't show which atom is held most loosely.", "At 600 K its phonons are strongly damped. Heat then also shifts their frequencies, which is left out, and can change the value by a third or more.", "A separate calculation of its harmonic spectrum, by frozen waves, found no imaginary mode at its own wavevectors."]}, "run_times": {"this_property": ["Drawing of randomly displaced supercells: 1 s on 4 vCPUs (AMD EPYC).", "Our DFT code, r²SCAN single point, 46 runs: from 10 s (30 atoms, 4 k-points) to 20 s (50 atoms, 4 k-points) on 4 vCPUs (AMD EPYC), summing to 13 min.", "Our DFT code, r²SCAN single point, 10 runs (50 atoms): from 7 s (2×2×2 k-mesh) to 12 s (12 k-points) on 16 vCPUs (AMD EPYC), summing to 99 s.", "Our DFT code, r²SCAN DFPT permittivity and Born charges with their ground state (10 atoms, 4×4×4 k-mesh, 4×4×4 k-mesh for the field's response in a reduced basis, 8×8×8 k-mesh for the sum of the electric susceptibility): 92 s on 4 vCPUs (AMD EPYC).", "phono3py and FourPhonon, phonon Boltzmann transport with three-phonon scattering and randomly sampled four-phonon processes, after a fit of force constants to given forces (10 atoms, 729 three-phonon q-points): 61 s on 16 vCPUs (AMD EPYC).", "Together these used 1.7 vCPU-hours."]}}